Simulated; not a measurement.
{"property": "core-level binding energies and their shifts (XPS)", "surface": "Ir(111), with a quarter layer of O in fcc hollows (2×2)", "species": "MeSH (methanethiol), adsorbed whole. Its S is bonded to 1 Ir of the surface.", "structure_from": "r²SCAN+rVV10 in our DFT code relaxed it, after a search with a learned potential. It's the lowest structure found in which the adsorbate stays whole, and its reactions, which may lead lower, weren't searched for. In that functional it lies at -1.81 eV from the clean slab and the free adsorbate.", "series": ["Core levels after adsorption of H2S and the thiols, RSH, on Ir(111), with a quarter layer of O in fcc hollows (2×2), changing the group R", "Core levels after adsorption of MeSH on metals with adsorbed O, changing the metal, with its usual cover of O"], "slab": "The slab was cut from the bulk crystal, with 4 atomic layers. The lowest 2 are held at the bulk's places. Here its cell has 64 Ir, 4 O, C, S and 4 H in all, on 1.02 nm², which makes 0.98 of the added species per nm².", "definition": "A binding energy is the energy that takes one electron out of that atom's core shell, with the other electrons relaxed and the nuclei held, as in the main line of an X-ray photoelectron spectrum (XPS). It counts from the Fermi level. For a shift from a gas, the clean face's work function is added. A shift is this line less the other, so that a positive one is a higher binding energy. Its initial-state part is the change in the depth of the shell's Kohn–Sham level without a hole, and its final-state part is the rest, which is negative where the hole is better screened. Satellites, multiplets and vibrations are left out.", "method": "Plane-wave PAW DFT in VASP 6.6.1, in r²SCAN, RPBE and PBEsol, all on that one structure, with a cutoff of 450 eV, real-space projectors, Gaussian smearing of 0.15 eV, a shifted 3×3 mesh, and the Coulomb kernel cut off across the vacuum. The PAW files are Ir, O, C, S_GW and H. Each energy is the difference of two self-consistent total energies, with and without the hole (ΔSCF). The hole is spherical and has no spin, and the rest of the core is frozen. The runs have no spin. The electron goes to the Fermi level. Our own classical correction, for a charge and its mirror image with the calculated dipole, takes out the repulsion of the hole's periodic images. Charges are Bader's, from critic2, and count the hole's own. They're only a rough guide to a shift, since a hole makes its atom's basin swell, and the border between two atoms of one element moves easily. So a species' gain of Bader electrons overstates what the hole draws from the slab, most of all where its atom is bonded to the surface. A bond here is a distance within about 0.4 Å of the sum of two covalent radii.", "scale": "The calculation gives only differences, so each functional is made to match one measured line of each element, which no shift depends on: S 2p3/2 at 170.2 eV in H2S gas (as given by Jolly, 1980); C 1s at 290.84 eV in CH4 gas (as given by Wang and Chong, 2025); Ir 4f7/2 at 60.8 eV from the Fermi level in iridium (as given by the X-Ray Data Booklet).", "known_errors": "Our lab check was on faces of metals, clean and with atoms or small molecules. r²SCAN missed 19 measured shifts of the substrate's own top atoms by 0.07 eV on average, or 20% of their mean size (RPBE by 0.06 eV and PBEsol by 0.06 eV), and by 0.1 at most, and had the right sign in 15 of the 15 of 0.2 eV or more. It missed 34 binding energies by 0.20 eV on average, or 0.05% (RPBE by 0.26 eV and PBEsol by 0.27 eV), and by 0.7 at most. In a change of those from one species or surface to another it missed by 0.29 eV, or 23% of the changes' mean size. That met our own marks. It had no case like this one, with such a species on this sort of substrate, so these values' errors may be larger. On the molecules by which we chose the PAW files, r²SCAN's shifts differed on average from those of all-electron PySCF, whose whole core relaxes, by 0.29 eV for S (6%; 6 molecules; 0.05 eV in the final-state part alone) and 0.05 eV for C (1%; 10 molecules; 0.03 eV in the final-state part alone). No all-electron calculation has tested the frozen core of Ir. In tests on Al, Cu or Ru, a line moved by 0.02 eV on average and 0.07 at most with the holes twice as far apart, at the same coverage (6 holes, in PBEsol); by 0.01 eV on average and 0.02 at most with a finer k-mesh (6 holes, in PBEsol); by 0.04 eV on average and 0.14 at most with a cutoff of 600 eV and exact projectors (6 holes, in r²SCAN). At the top of a tall species the holes' distance moved one by 0.11 eV. No thicker slab of a metal was tested. No shift of a surface species from a free molecule was checked against measurements, and such a one also has the error of the face's vacuum level. The lines are for this coverage, and include the field of the species in the other cells. In three PBEsol tests outside metals, a quarter of the coverage moved a line by 0.14 to 0.37 eV, or 14 to 27% of the species' change to the vacuum level. A line also depends on its structure: bonds 0.02 Å shorter moved one molecule's Hf 4f by 0.22 eV.", "substrate": {"about": "Its own lines are of a hole in a supercell of 64 atoms of the bulk crystal, at the slab's calculated lattice. The scales' crystals have lattices of their own, so even a pure metal's line can differ a little from the one that sets its scale.", "binding_energy_eV": {"Ir 4f7/2": {"r²SCAN": 60.81, "RPBE": 60.81, "PBEsol": 60.81}}, "clean_face's_work_function_eV": {"r²SCAN": 5.71, "RPBE": 5.47, "PBEsol": 5.73}, "work_function_with_the_species_in_r²SCAN_eV": 4.74}, "lines": [{"line": "S 2p3/2", "atom": "S1", "which_is": "S in MeSH, bonded to H and C, and to Ir of the surface", "atoms_like_it_with_itself": 1, "bond_lengths_ang": {"H": [1.35], "C": [1.81], "surface Ir": [2.32]}, "height_over_the_clean_face's_outermost_heavy_atom_ang": 1.2, "binding_energy_eV": {"r²SCAN": 163.62, "RPBE": 163.65, "PBEsol": 163.61}, "shifts": [{"from": "free MeSH's S bonded to H and C", "eV": {"r²SCAN": -0.13, "RPBE": -0.33, "PBEsol": -0.16}, "initial-state_part_in_r²SCAN_eV": 2.97, "final-state_part_in_r²SCAN_eV": -3.1}], "in_r²SCAN": {"bader_charge_without_and_with_the_hole_e": [0.18, -0.05], "species'_gain_of_bader_electrons_with_the_hole": 0.63, "correction_for_the_hole's_images_already_included_eV": -0.03}}, {"line": "C 1s", "atom": "C2", "which_is": "C in MeSH, bonded to 3 H and S", "atoms_like_it_with_itself": 1, "bond_lengths_ang": {"H": [1.09, 1.09, 1.09], "S": [1.81]}, "height_over_the_clean_face's_outermost_heavy_atom_ang": 2.0, "binding_energy_eV": {"r²SCAN": 284.75, "RPBE": 284.79, "PBEsol": 284.73}, "shifts": [{"from": "free MeSH's C bonded to 3 H and S", "eV": {"r²SCAN": -1.14, "RPBE": -1.28, "PBEsol": -1.14}, "initial-state_part_in_r²SCAN_eV": 1.37, "final-state_part_in_r²SCAN_eV": -2.51}], "in_r²SCAN": {"bader_charge_without_and_with_the_hole_e": [-0.18, -1.15], "species'_gain_of_bader_electrons_with_the_hole": 0.5, "correction_for_the_hole's_images_already_included_eV": -0.09}}, {"line": "Ir 4f7/2", "atom": "Ir3", "which_is": "surface Ir bonded to 9 Ir, and to S of the species", "atoms_like_it_with_itself": 1, "bond_lengths_ang": {"Ir": "2.72 to 2.78", "species S": [2.32]}, "height_over_the_clean_face's_outermost_heavy_atom_ang": -1.1, "binding_energy_eV": {"r²SCAN": 60.52, "RPBE": 60.52, "PBEsol": 60.52}, "shifts": [{"from": "the substrate's own line", "eV": {"r²SCAN": -0.29, "RPBE": -0.29, "PBEsol": -0.29}, "initial-state_part_in_r²SCAN_eV": -0.47, "final-state_part_in_r²SCAN_eV": 0.18}], "in_r²SCAN": {"bader_charge_without_and_with_the_hole_e": [0.0, -0.15], "correction_for_the_hole's_images_already_included_eV": 0.0}}], "agreement_of_the_functionals": {"shifts_whose_sign_they_agree_on": 3, "shifts_whose_sign_they_disagree_on": 0, "their_mean_span": "0.12 eV, or 23% of the shifts' mean size"}, "clean_face's_top_atoms'_binding_energies_in_r²SCAN_eV": ["Ir bonded to O and 9 Ir, 1.2 Å deep: 60.71", "Ir bonded to 9 Ir, 1.3 Å deep: 60.08", "Ir bonded to 12 Ir, 3.4 Å deep: 60.88"], "structure": {"about": "In Å, with z along the outward normal. The atoms with lines are numbered, and the rest of the species and the slab's nearest atoms follow.", "cell_ang": [[10.844, 0.0, 0.0], [-5.422, 9.391, 0.0], [0.0, 0.0, 21.0]], "atoms": ["S1 0.00 0.00 0.00", "C2 1.34 -0.90 0.83", "Ir3 0.15 -0.07 -2.31", "H 1.26 -0.68 1.90", "H 1.17 -1.95 0.64", "H 2.31 -0.59 0.44", "H 0.47 1.24 0.28", "O 0.13 -3.20 -1.16", "O 2.85 1.50 -1.16", "Ir 1.55 -2.40 -2.40", "Ir 2.87 -0.13 -2.39", "Ir -1.28 -2.39 -2.39", "Ir -1.16 2.33 -2.39", "Ir 1.45 2.33 -2.39", "Ir -2.59 -0.14 -2.39", "Ir 1.49 0.71 -4.61", "Ir 0.14 -1.62 -4.61", "Ir -1.20 0.71 -4.62", "O -2.57 1.50 -1.18"]}, "run_times": ["the ground state of a slab in VASP, in PBEsol and then RPBE and then r²SCAN (74 atoms): 2,614 s on 16 vCPUs (Intel Xeon).", "a core hole of a slab in VASP, in PBEsol and then RPBE and then r²SCAN, 3 runs (74 atoms): 2,052 to 2,308 s each on 16 vCPUs (AMD EPYC, Intel Xeon)."]}